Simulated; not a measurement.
{"formula": "ScZrPd14", "space_group": "P4/mmm", "property": "electric field gradients and quadrupole couplings", "method": {"name": "r²SCAN", "program": "our DFT code", "known_error": "In our tests on 74 crystals, 83 quadrupole couplings of various elements lay typically 10% from the measured ones, and within 25% four times in five, though small ones can be far off."}, "notes": ["The gradients are for atoms at rest. Vzz is the tensor's principal value of largest size. A coupling is the size of eQVzz/h, for the isotope's tabulated quadrupole moment Q (Stone, IAEA, INDC(NDS)-0833, 2021). A site's number counts its element's sites in the structure's order."], "caution": "Some of these results are doubtful; see the notes after them.", "structure": {"cell": {"a": 5.59, "c": 7.898}, "sites": [["Sc", "1a", 0, 0, 0], ["Zr", "1c", 0.5, 0.5, 0], ["Pd", "1b", 0, 0, 0.5], ["Pd", "1d", 0.5, 0.5, 0.5], ["Pd", "2e", 0, 0.5, 0.5], ["Pd", "2f", 0, 0.5, 0], ["Pd", "8r", 0.2503, 0.2503, 0.2496]], "relaxed_in": "r²SCAN", "starting_structure": "a calculated one from the Alexandria database"}, "values": {"sites": {"Sc": {"Vzz_1e21_V_per_m2": -0.39, "asymmetry": 0.0, "Vzz_axis": "along c", "isotope": "45Sc", "quadrupole_coupling_size_MHz": 2.05, "highest_NQR_line_MHz": 0.44}, "Zr": {"Vzz_1e21_V_per_m2": -1.37, "asymmetry": 0.0, "isotope": "91Zr", "quadrupole_coupling_size_MHz": 5.84, "highest_NQR_line_MHz": 1.75}, "Pd1": {"Vzz_1e21_V_per_m2": -4.08, "asymmetry": 0.0, "isotope": "105Pd", "quadrupole_coupling_size_MHz": 65.1, "highest_NQR_line_MHz": 19.5}, "Pd2": {"Vzz_1e21_V_per_m2": -4.12, "asymmetry": 0.0, "isotope": "105Pd", "quadrupole_coupling_size_MHz": 65.7, "highest_NQR_line_MHz": 19.7}, "Pd3": {"Vzz_1e21_V_per_m2": 0.39, "asymmetry": 0.3, "isotope": "105Pd", "quadrupole_coupling_size_MHz": 6.28, "highest_NQR_line_MHz": 1.85}, "Pd4": {"Vzz_1e21_V_per_m2": -8.86, "asymmetry": 0.39, "isotope": "105Pd", "quadrupole_coupling_size_MHz": 141, "highest_NQR_line_MHz": 41.2}, "Pd5": {"Vzz_1e21_V_per_m2": -4.23, "asymmetry": 0.72, "isotope": "105Pd", "quadrupole_coupling_size_MHz": 67.6, "highest_NQR_line_MHz": 18.7}}}, "ground_state": {"method": "r²SCAN", "program": "our DFT code", "energy_above_hull_meV_per_atom": 29, "magnetic_order": "none"}, "notes_on_the_results": {"notes": ["The gradient at Pd1, Pd2, Pd3, Pd4 and Pd5 is what is left of large parts that cancel. In our repeats of gradients over 0.3 × 10²¹ V/m² that passed our other checks, our DFT code's and VASP's sizes differed by over a quarter at 3 of 36 sites of Pd and 12 of 55 of Pt.", "At Zr, Pd1, Pd2, Pd3, Pd4 and Pd5, a coarser mesh of k-points may change the gradient by up to a quarter, or by 0.04 × 10²¹ V/m² where it is small."]}, "run_times": {"this_property": ["Our DFT code, r²SCAN single point with electric field gradients (16 atoms, 768 k-points): 37 s on 16 vCPUs (Intel Xeon).", "Our DFT code, r²SCAN single point with electric field gradients (16 atoms, 392 k-points): 67 s on 4 vCPUs (Intel Xeon).", "Together these used 14 vCPU-minutes."]}}